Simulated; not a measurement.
{"formula": "PdSnSe2", "space_group": "Pmn2_1", "property": "orbital make-up of the electronic states", "method": {"name": "r²SCAN, with Löwdin's projections of the states", "program": "our DFT code", "known_error": "In our tests on 61 crystals, our DFT code and VASP agreed within 0.05 eV on a centre and 1 point on a share nine times in ten, but another choice of orbitals often changes a share by 10 to 60% of itself, and typically moves a centre by 0.1 eV, or by 0.3 for an early metal's d and 0.7 for a metal's p."}, "notes": ["Our DFT code projects the states on free atoms' orbitals, made orthogonal by Löwdin's method, and our own script averages over energy, so counts and shares are approximate.", "A shell's centre is the mean energy of the middle 80% of its filled states, over all its element's atoms, and its marks are the means around their 10% and 90% points. Its count includes its share of the bonds, so a formally empty shell has one too.", "Energies are from the Fermi level, and states are counted down to −12 eV, or −17 for Sn 5s, Sn 5p and Se 4p. A shell may have gaps between its marks, so its centre is a mean and needn't be a level. Weight in a distant band can pull a mark far out, and the centre too.", "Densities of states are of both spins, and are converged to about 5%, except beside narrow peaks and in dips. Those at the Fermi level are averaged over about 0.1 eV, so beside a steep edge they take in its tail.", "The rest of the states lies in shells that aren't named, such as most elements' outer s, or in no orbital, as between the atoms. Most metals' empty p shells aren't projected on, so their neighbours' counts and shares take in part of that weight.", "These states are calculated without spin–orbit coupling, which would split Se 4p and Sn 5p."], "structure": {"cell": {"a": 4.009, "b": 8.708, "c": 5.053}, "sites": [["Pd", "2a", 0, 0.1766, 0], ["Sn", "2a", 0, 0.709, 0.1707], ["Se", "2a", 0, 0.3969, 0.3156], ["Se", "2a", 0, 0.9325, 0.7632]], "relaxed_in": "r²SCAN", "starting_structure": "a calculated one from the Alexandria database"}, "values": {"filled_shells": {"Pd 4d": {"electrons_per_atom": 9.0, "centre_eV": -3.53, "lower_mark_eV": -5.3, "upper_mark_eV": -1.8}, "Sn 5s": {"electrons_per_atom": 1.6, "centre_eV": -7.06, "lower_mark_eV": -9.7, "upper_mark_eV": -2.2}, "Sn 5p": {"electrons_per_atom": 2.1, "centre_eV": null, "lower_mark_eV": null, "upper_mark_eV": -1.3}, "Se 4p": {"electrons_per_atom": 4.4, "centre_eV": -3.4, "lower_mark_eV": -6.2, "upper_mark_eV": -0.9}}, "states_at_the_fermi_level_per_eV_per_atom": 0.23, "mean_states_per_eV_per_atom_in_ranges_from_the_fermi_level": {"−1.5 to 0 eV": 0.45, "−0.3 to 0 eV": 0.22, "0 to 0.3 eV": 0.31, "0 to 1.5 eV": 0.34}, "shares_at_the_fermi_level_percent": {"Se 4p": 54, "Pd 4d": 23, "Sn 5s": 9, "Sn 5p": 7, "the rest": 6}, "states_at_the_fermi_level_per_eV_per_atom_of_its_element": {"Pd 4d": 0.21, "Sn 5s": 0.086, "Sn 5p": 0.07, "Se 4p": 0.25}}, "ground_state": {"method": "r²SCAN", "program": "our DFT code", "energy_above_hull_meV_per_atom": 39, "magnetic_order": "none"}, "notes_on_the_results": {"notes": ["Part of Sn 5p lies far down, among the s bands, which pull its lower mark down to −11.6 eV, and can pull its centre too, which comes out at −4.12 eV, so neither is given as a value.", "Within 1.5 eV of the Fermi level the density of states, per eV and atom and averaged over about 0.1 eV, is highest (0.66) at −0.70 eV. Within 1.5 eV of the Fermi level it is lowest (0.19) at +1.45 eV."]}, "run_times": {"this_property": ["Our DFT code, r²SCAN single point with density of states (8 atoms, 252 k-points, 1,664-point k-mesh for the density of states): 43 s on 16 vCPUs (AMD EPYC)."]}}